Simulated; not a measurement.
{"formula": "Co4ZnAl5", "space_group": "P4/mmm", "property": "orbital make-up of the electronic states", "method": {"name": "r²SCAN, with Löwdin's projections of the states", "program": "our DFT code", "known_error": "In our tests on 61 crystals, our DFT code and VASP agreed within 0.05 eV on a centre and 1 point on a share nine times in ten, but another choice of orbitals often changes a share by 10 to 60% of itself, and typically moves a centre by 0.1 eV, or by 0.3 for an early metal's d and 0.7 for a metal's p."}, "notes": ["Our DFT code projects the states on free atoms' orbitals, made orthogonal by Löwdin's method, and our own script averages over energy, so counts and shares are approximate.", "A shell's centre is the mean energy of the middle 80% of its filled states, over all its element's atoms, and its marks are the means around their 10% and 90% points. Its count includes its share of the bonds, so a formally empty shell has one too.", "In our tests against measurement (in arXiv:1505.05245 and arXiv:2007.11150), r²SCAN put the d states of Zn and Cd 1.6 to 3.2 eV too high.", "Energies are from the Fermi level, and states are counted down to −12 eV, or −17 for Zn 3d and Al 3p. A shell may have gaps between its marks, so its centre is a mean and needn't be a level. Weight in a distant band can pull a mark far out, and the centre too.", "Densities of states are of both spins, and are converged to about 5%, except beside narrow peaks and in dips. Those at the Fermi level are averaged over about 0.1 eV, so beside a steep edge they take in its tail.", "The rest of the states lies in shells that aren't named, such as most elements' outer s, or in no orbital, as between the atoms. Most metals' empty p shells aren't projected on, so their neighbours' counts and shares take in part of that weight.", "The remaining notes are on the crystal's structure and ground state.", "r²SCAN puts the magnetic metals Cr, Fe and Co too low in energy beside many of their compounds, so one that has been made can seem unstable, most of all where that element is among its competing phases.", "r²SCAN can give a metal moments that are too large, or that the real one lacks, and can choose the wrong order."], "structure": {"cell": {"a": 2.883, "c": 14.505}, "sites": [["Co", "2g", 0, 0, 0.2088], ["Co", "2g", 0, 0, 0.4041], ["Zn", "1a", 0, 0, 0], ["Al", "1d", 0.5, 0.5, 0.5], ["Al", "2h", 0.5, 0.5, 0.1199], ["Al", "2h", 0.5, 0.5, 0.3087]], "relaxed_in": "r²SCAN", "starting_structure": "a calculated one from the Alexandria database"}, "values": {"filled_shells": {"Co 3d": {"electrons_per_atom": 8.1, "centre_eV": -2.03, "lower_mark_eV": -4.0, "upper_mark_eV": -0.9}, "Zn 3d": {"electrons_per_atom": 9.9, "centre_eV": -8.49, "lower_mark_eV": -8.9, "upper_mark_eV": -7.9}, "Al 3p": {"electrons_per_atom": 2.4, "centre_eV": -4.53, "lower_mark_eV": -8.7, "upper_mark_eV": -1.5}}, "states_at_the_fermi_level_per_eV_per_atom": 0.23, "mean_states_per_eV_per_atom_in_ranges_from_the_fermi_level": {"−1.5 to 0 eV": 0.87, "−0.3 to 0 eV": 0.25, "0 to 0.3 eV": 0.23, "0 to 1.5 eV": 0.39}, "shares_at_the_fermi_level_percent": {"Co 3d": 59, "Al 3p": 24, "the rest": 17}, "states_at_the_fermi_level_per_eV_per_atom_of_its_element": {"Co 3d": 0.34, "Zn 3d": 0.007, "Al 3p": 0.11}}, "ground_state": {"method": "r²SCAN", "program": "our DFT code", "energy_above_hull_meV_per_atom": 37, "magnetic_order": "antiferromagnetic"}, "notes_on_the_results": {"notes": ["Within 1.5 eV of the Fermi level the density of states, per eV and atom and averaged over about 0.1 eV, is highest (1.85) at the lower end of that range. Within 1.5 eV of the Fermi level it is lowest (0.22) at +0.40 eV."]}, "run_times": {"this_property": ["Our DFT code, r²SCAN single point with density of states (10 atoms, 432 k-points, 2,645-point k-mesh for the density of states, spin-polarised): 54 s on 16 vCPUs (AMD EPYC)."]}}